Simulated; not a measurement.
{"formula": "LaRhAl3", "space_group": "I4mm", "property": "Bader charges", "method": {"name": "r²SCAN, with Bader's analysis of the density", "program": "our DFT code", "known_error": "In our tests on over 100 crystals, our DFT code's and VASP's mean charges of an element differed by 0.01 e in the median, and by about 0.3 e at most, in perchlorates, where our DFT code's match a calculation with all the electrons."}, "notes": ["Sites are numbered by element in the order of the structure's list, and are given only where an element's atoms differ by 0.05 e or more.", "A Bader charge is not an oxidation state: in a salt it's usually smaller, and in an alloy it also counts how the atoms share the space.", "Our own script averages the atoms' charges, and gives any maximum of the density on a bond between two like atoms of a non-metal or metalloid to those atoms.", "Electrons between the atoms, as in an electride, count as an atom's unless the density has a maximum there."], "values": {"mean_charges_e": {"La": 1.46, "Rh": -3.12, "Al": 0.55}, "charges_of_unlike_sites_e": {"Al1": -0.25, "Al2": 0.96}, "mean_basin_volumes_Å3": {"La": 22.4, "Rh": 32.9, "Al": 15.2}}, "structure": {"cell": {"a": 4.319, "c": 10.809}, "sites": [["La", "2a", 0, 0, 0], ["Rh", "2a", 0, 0, 0.364], ["Al", "2a", 0, 0, 0.5918], ["Al", "4b", 0, 0.5, 0.2497]], "relaxed_in": "r²SCAN", "starting_structure": "a calculated one from the Open Quantum Materials Database"}, "ground_state": {"method": "r²SCAN", "program": "our DFT code", "energy_above_hull_meV_per_atom": 73, "magnetic_order": "none"}, "run_times": {"this_property": ["Our DFT code, r²SCAN single point with Bader charges (5 atoms, 864 k-points): 14 s on 4 vCPUs (AMD EPYC)."]}}